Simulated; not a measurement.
{"series": "A metal's adatom takes a ligand from the terrace and desorbs (the metal and its face: Ti on Ti(0001); the element that it takes: F; its other ligands, which are O atoms: 0; the atoms of that element on the cell's terrace: 9)", "what_changes": "the atoms of that element that it already has", "about": "These values are gathered from the members' own records, and the series may have further members that aren't given here. A pair of members is compared in the methods that have both. The methods disagree on it if two put it in opposite orders, each by more than any stated margin, and it's otherwise too close to tell if one is within that margin. Signs are counted likewise. A percentage is null where the mean size is within the margin. Agreement between methods doesn't show that they're right.", "quantities": [{"quantity": "the barrier to the ligand's uptake, from the lowest earlier minimum, in eV", "methods_and_checks": ["Plane-wave PAW DFT on slabs in the DFT code, with no zero-point terms. A learned potential proposed the structures, r²SCAN+rVV10 converged them, and any other method is a single point on those. This sort of step hasn't been checked against measurements. In a related check of 14 measured bonds of H, O, Cl and I atoms to metals, r²SCAN+rVV10 overbound by a mean 12% (28% in the four with a halogen), where RPBE erred by 5%. The methods' agreement is therefore also counted without them. Each member's path starts from just one arrangement. So a difference of several tenths of an eV, or as much as a barrier itself, may only reflect the side from which the ligand comes, or a missed path."], "members": [{"member": "1", "note": "Its own record lists a doubt. It counts from a form of the surface 0.15 eV below the prepared one. The barrier counts from before a move of 1.7 Å to the path's start, whose own saddle wasn't located. Its path ends 0.21 eV above the lowest adsorbed product found. ", "r²SCAN+rVV10": 0.78, "rev-vdW-DF2": 0.43, "RPBE": 0.44}, {"member": "2", "note": "Its own record lists a doubt. The barrier counts from before a move of 2.1 Å to the path's start, whose own saddle wasn't located. ", "r²SCAN+rVV10": 0.94, "rev-vdW-DF2": 0.84, "RPBE": 0.74}, {"member": "3", "note": "Its own record lists a doubt. The barrier counts from before a move of 1.4 Å to the path's start, whose own saddle wasn't located.", "r²SCAN+rVV10": 0.87, "rev-vdW-DF2": 0.84, "RPBE": 0.9}], "agreement": {"margin": 0.03, "rev-vdW-DF2 against r²SCAN+rVV10": {"on_each_member's_sign": {"agree": 3, "disagree": 0}, "on_each_pair's_order": {"agree": 2, "disagree": 0, "too_close_to_tell": 1}, "mean_difference": -0.16, "mean_absolute_difference_as_percent_of_the_mean_size": 18.5, "mean_absolute_difference_in_changes_between_members_as_percent_of_their_mean_size": 200.0}, "RPBE against r²SCAN+rVV10": {"on_each_member's_sign": {"agree": 3, "disagree": 0}, "on_each_pair's_order": {"agree": 2, "disagree": 1}, "mean_difference": -0.17, "mean_absolute_difference_as_percent_of_the_mean_size": 22.0, "mean_absolute_difference_in_changes_between_members_as_percent_of_their_mean_size": 231.3}}}, {"quantity": "the reaction energy of the ligand's uptake, to the lowest adsorbed product found, in eV", "methods_and_checks": ["Plane-wave PAW DFT on slabs in the DFT code, with no zero-point terms. A learned potential proposed the structures, r²SCAN+rVV10 converged them, and any other method is a single point on those. This sort of step hasn't been checked against measurements. In a related check of 14 measured bonds of H, O, Cl and I atoms to metals, r²SCAN+rVV10 overbound by a mean 12% (28% in the four with a halogen), where RPBE erred by 5%. The methods' agreement is therefore also counted without them."], "members": [{"member": "1", "note": "Its own record lists a doubt. It counts from a form of the surface 0.15 eV below the prepared one.", "r²SCAN+rVV10": 0.33, "rev-vdW-DF2": 0.02, "RPBE": 0.14}, {"member": "2", "note": "Its own record lists a doubt.", "r²SCAN+rVV10": 0.58, "rev-vdW-DF2": 0.45, "RPBE": 0.39}, {"member": "3", "note": "Its own record lists a doubt.", "r²SCAN+rVV10": 0.47, "rev-vdW-DF2": 0.41, "RPBE": 0.38}], "agreement": {"margin": 0.03, "rev-vdW-DF2 against r²SCAN+rVV10": {"on_each_member's_sign": {"agree": 2, "disagree": 0, "too_close_to_tell": 1}, "on_each_pair's_order": {"agree": 3, "disagree": 0}, "mean_difference": -0.167, "mean_absolute_difference_as_percent_of_the_mean_size": 36.2, "mean_absolute_difference_in_changes_between_members_as_percent_of_their_mean_size": 100.0}, "RPBE against r²SCAN+rVV10": {"on_each_member's_sign": {"agree": 3, "disagree": 0}, "on_each_pair's_order": {"agree": 2, "disagree": 0, "too_close_to_tell": 1}, "mean_difference": -0.157, "mean_absolute_difference_as_percent_of_the_mean_size": 34.1, "mean_absolute_difference_in_changes_between_members_as_percent_of_their_mean_size": 40.0}}}, {"quantity": "the desorption energy of the lowest adsorbed product found, in eV", "methods_and_checks": ["Plane-wave PAW DFT on slabs in the DFT code, with no zero-point terms. A learned potential proposed the structures, r²SCAN+rVV10 converged them, and any other method is a single point on those. This sort of step hasn't been checked against measurements. In a related check of 14 measured bonds of H, O, Cl and I atoms to metals, r²SCAN+rVV10 overbound by a mean 12% (28% in the four with a halogen), where RPBE erred by 5%. The methods' agreement is therefore also counted without them."], "members": [{"member": "1", "note": "Its own record lists a doubt.", "r²SCAN+rVV10": 4.11, "rev-vdW-DF2": 4.26, "RPBE": 3.0}, {"member": "2", "note": "Its own record lists a doubt.", "r²SCAN+rVV10": 3.76, "rev-vdW-DF2": 3.29, "RPBE": 1.93}, {"member": "3", "note": "Its own record lists a doubt.", "r²SCAN+rVV10": 3.98, "rev-vdW-DF2": 3.45, "RPBE": 1.84}], "agreement": {"margin": 0.03, "rev-vdW-DF2 against r²SCAN+rVV10": {"on_each_member's_sign": {"agree": 3, "disagree": 0}, "on_each_pair's_order": {"agree": 3, "disagree": 0}, "mean_difference": -0.283, "mean_absolute_difference_as_percent_of_the_mean_size": 9.7, "mean_absolute_difference_in_changes_between_members_as_percent_of_their_mean_size": 194.3}, "RPBE against r²SCAN+rVV10": {"on_each_member's_sign": {"agree": 3, "disagree": 0}, "on_each_pair's_order": {"agree": 2, "disagree": 1}, "mean_difference": -1.69, "mean_absolute_difference_as_percent_of_the_mean_size": 42.9, "mean_absolute_difference_in_changes_between_members_as_percent_of_their_mean_size": 294.3}}}, {"quantity": "the reaction energy, to the product in the gas, in eV", "methods_and_checks": ["Plane-wave PAW DFT on slabs in the DFT code, with no zero-point terms. A learned potential proposed the structures, r²SCAN+rVV10 converged them, and any other method is a single point on those. This sort of step hasn't been checked against measurements. In a related check of 14 measured bonds of H, O, Cl and I atoms to metals, r²SCAN+rVV10 overbound by a mean 12% (28% in the four with a halogen), where RPBE erred by 5%. The methods' agreement is therefore also counted without them."], "members": [{"member": "1", "note": "Its own record lists a doubt. It counts from a form of the surface 0.15 eV below the prepared one.", "r²SCAN+rVV10": 4.44, "rev-vdW-DF2": 4.29, "RPBE": 3.15}, {"member": "2", "note": "Its own record lists a doubt.", "r²SCAN+rVV10": 4.33, "rev-vdW-DF2": 3.75, "RPBE": 2.32}, {"member": "3", "note": "Its own record lists a doubt.", "r²SCAN+rVV10": 4.45, "rev-vdW-DF2": 3.86, "RPBE": 2.22}], "agreement": {"margin": 0.03, "rev-vdW-DF2 against r²SCAN+rVV10": {"on_each_member's_sign": {"agree": 3, "disagree": 0}, "on_each_pair's_order": {"agree": 2, "disagree": 0, "too_close_to_tell": 1}, "mean_difference": -0.44, "mean_absolute_difference_as_percent_of_the_mean_size": 10.0, "mean_absolute_difference_in_changes_between_members_as_percent_of_their_mean_size": 366.7}, "RPBE against r²SCAN+rVV10": {"on_each_member's_sign": {"agree": 3, "disagree": 0}, "on_each_pair's_order": {"agree": 1, "disagree": 1, "too_close_to_tell": 1}, "mean_difference": -1.84, "mean_absolute_difference_as_percent_of_the_mean_size": 41.8, "mean_absolute_difference_in_changes_between_members_as_percent_of_their_mean_size": 783.3}}}]}